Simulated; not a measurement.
{"fragment": "SiHI2", "formula": "SiHI2", "covered_by": "(EtCp)*, 3 in the cell, or 1.9 a nm²", "abbreviations": {"EtCp": "ethylcyclopentadienyl, C7H9"}, "face": "NiSi(111)", "about": "Part of a network of reactions for the thermal atomic layer deposition of NiSi on itself. The slab was cut from the crystal at rev-vdW-DF2's lattice (a = 5.156, b = 3.364, c = 5.600 Å), and is 8.2 Å thick, with its lowest 57% of atoms held and Ni and Si outermost. In rev-vdW-DF2 it had the lowest surface energy, by only 1 to 3%, of 39 endings of 9 low-index faces that aren't polar, each in its smallest cell, at chemical potentials midway between those of the film's equilibria with its two neighbouring solids. In rev-vdW-DF2's tests of this slab with Cl, CO and an adatom, a finer k-mesh than the energies' moved an energy of adsorption by up to 0.01 eV (0.8%), a wider cell (where the site was the same) by 0.009 eV (0.7%), and more held layers by 0.03 eV (2.3%), where the percentages are of those energies' mean size.", "method": "Plane-wave PAW DFT in our DFT code. rev-vdW-DF2 made the structures and vibrations, from starts that learned potentials proposed, and r²SCAN+rVV10, optB88-vdW and RPBE are single points on those structures. optB88-vdW is close kin to rev-vdW-DF2, so their agreement shows little. RPBE has no dispersion, so it binds large fragments too weakly, to the slab and to each other. A star marks what is adsorbed. Energies are electronic, with no zero-point energy unless they say so. PET-MAD ran with D3 dispersion. The slab is Ni56Si64, with its lowest 68 atoms held, in a cell of 1.54 nm² by 27.5 Å, with a dipole correction. Its k-mesh is 2×2 shifted for structures and 3×3 shifted for energies, which are extrapolated from a Gaussian smearing of 0.2 eV. Each energy had a search for lower electronic states. rev-vdW-DF2's also tested for a magnet, and the other methods have spin only where it found one. In a bond or a structure the slab's atoms are marked (s) and the layer's (l), and z is from the slab's highest atom under the layer alone. Atoms count as bonded within 1.22 times the sum of their covalent radii plus 0.1 Å, and hollows of different stacking aren't told apart. Wavenumbers are with the slab held still, so by the reduced mass the stretch of a bond to one of its atoms is too low, by up to about half where that atom is much the lighter. The layer is held still too, so the stretch of a heavy atom's bond to one of its light atoms can be several times too low. The layer's copies are spectators, and whatever the equation names is added to them. Every structure has that same count, which stay whole on the slab but are arranged anew, and its energy is taken against the layer alone, as its own search arranged it, which needn't be the lowest way. What is added can squeeze the spectators into the rest of a small cell, which can cost more than on a wide face at this coverage. Only a metal atom that is added, bare or in a complex, may bond to spectators, and not if one of its ligands is their like. Any other bond to one counts as another species, and so as another step. Whether such a layer would form, or last at a process's temperature, isn't tested here.", "the_layer_alone_in_rev-vdW-DF2": {"copies_by_their_bonds": {"C to 1 Si (×3)": 3}}, "known_errors": ["Against 9 binding energies of H, O and small molecules on Ru, Rh and Ir, derived from measurements, the mean absolute error was 0.33 eV (29% of the mean size) in rev-vdW-DF2, 0.49 (43%) in r²SCAN+rVV10, 0.33 (29%) in optB88-vdW and 0.29 (25%) in RPBE. In rev-vdW-DF2, all of them were too strong. RPBE's error is mostly that of NH₃ and two alkanes, which it binds too weakly or not at all. In rev-vdW-DF2, 7 differences between them of over 0.2 eV (0.61 on average) were 25% off, and 100% had the right sign. So rev-vdW-DF2 missed our pass mark (0.2 eV and 25%, with differences under 50% off and 85% right in sign). Trends between faces are barely tested. No measured case had a halogen, a precursor or a large ligand, or was on Mo or a compound.", "That check is of clean faces. Among spectators only two values were checked, water's binding among O on Ru and CO's barrier to burning among O on Rh (with 0.44 of a layer, against the measured 0.5), and the mean absolute error was 0.18 eV (20% of the mean size) in rev-vdW-DF2, 0.33 (37%) in r²SCAN+rVV10, 0.18 (21%) in optB88-vdW and 0.27 (30%) in RPBE. These are too few for a pass.", "A lower arrangement may exist. A fragment that is no step's reactant has seldom had such a start.", "Of 161 random states and tops on covered faces, a search twice as long from another seed found one lower by over 0.1 eV for 29 (18%), by 1.12 eV at most, and only a higher one for 25. It found one for 1 of the 2 that had none.", "In 14 random cases with no spin in the narrower cells, VASP's r²SCAN+rVV10 gave the saddles' heights over their two ends within 0.008 eV of this program's on average (1.0% of their mean size), and 0.04 eV at worst."], "search": "The learned potential PET-MAD relaxed 64 starts, and then 64 changes to the lowest. Some were set aside, as it broke up (8 starts); it bonded to a spectator (3 starts). Another learned potential relaxed the lowest again. DFT relaxed 4 of the proposed structures.", "reaction": "2 HI(g) + SiH4(g) → SiHI2* + 2.5 H2(g)", "its_energy_eV": {"covered": {"rev-vdW-DF2": -2.84, "r²SCAN+rVV10": -2.97, "optB88-vdW": -3.01, "RPBE": -1.63, "range": "1.38 eV, 53% of their mean size (0.17 eV without RPBE)", "signs": "agree"}}, "in_rev-vdW-DF2": {"bonded": "Si to 1 Si", "bonds_to_the_slab_Å": {"Si2–Si(s)": [2.37]}, "own_bonds_Å": {"I1–Si2": 2.52, "Si2–H3": 1.5, "Si2–I4": 2.5}, "bader_charge_e": -0.32, "bader_charges_e": {"I1": -0.47, "Si2": 1.27, "H3": -0.62, "I4": -0.49}, "work_function_eV": {"the_layer_alone": 3.83, "with_it": 4.17}, "wavenumbers_cm-1": "18 29 33 52 55 92 224 328 341 655 684 2110", "to_the_nearest_spectators_Å": ["H3–H(l) 2.28", "I4–H(l) 2.95", "I1–H(l) 3.26"], "structure_Å": "I1 0.00 0.00 3.23; Si2 2.35 -0.15 2.34; H3 2.99 1.05 2.98; I4 3.40 -2.07 3.55; Si(s) 2.67 -0.42 0.01; H(l) 4.32 2.65 2.06; H(l) 5.55 -3.43 2.06; H(l) 1.25 3.01 3.31"}, "notes": ["So that value says nothing of the layer's effect, and isn't given."], "run_times": ["a search for a fragment's layers with the learned potential PET-MAD (200 atoms): 2,948 s on 16 vCPUs (AMD EPYC).", "anneals by molecular dynamics, and relaxations with a learned potential, and not DFT (168 atoms): 89 s on one shared H100.", "relaxations with a learned potential, and not DFT, 2 runs (168 to 172 atoms): 2 s each on one shared H100.", "rev-vdW-DF2 relaxation of a slab in our DFT code, 8 runs (168 to 172 atoms): 301 to 655 s each on 16 vCPUs (AMD EPYC, Intel Xeon).", "rev-vdW-DF2 single point on a slab in our DFT code, with a search for lower electronic states, 4 runs (168 to 172 atoms): 46 to 2,233 s each on 16 vCPUs (AMD EPYC, Intel Xeon).", "a search for a fragment's poses with the learned potential PET-MAD (124 atoms): 682 s on 16 vCPUs (AMD EPYC).", "a search for a fragment's poses among spectators with the learned potential PET-MAD (172 atoms): 1,067 s on 16 vCPUs (Intel Xeon).", "r²SCAN+rVV10 single point on a slab in our DFT code, with a search for lower electronic states, 2 runs (168 to 172 atoms): 475 to 1,286 s each on 16 vCPUs (AMD EPYC, Intel Xeon).", "optB88-vdW single point on a slab in our DFT code, with a search for lower electronic states, 2 runs (168 to 172 atoms): 110 to 131 s each on 16 vCPUs (AMD EPYC).", "RPBE single point on a slab in our DFT code, with a search for lower electronic states, 2 runs (168 to 172 atoms): 87 to 120 s each on 16 vCPUs (AMD EPYC).", "rev-vdW-DF2 force constants of an adsorbate by finite differences in our DFT code (172 atoms): 565 s on 16 vCPUs (AMD EPYC)."]}